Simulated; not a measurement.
{"formula": "Ba2RhHfO6", "space_group": "Fm-3m", "property": "magnetocrystalline anisotropy and orbital moments", "method": {"name": "r²SCAN with spin–orbit coupling, by second variation with a local stand-in for r²SCAN's exchange–correlation kernel in the spins' response", "program": "dft", "known_error": "On 20 ferromagnetic metals in our tests, given their measured structures and orders, it had the measured easy direction for 15 and the anisotropy constant within a factor of two for 10, but another order can reverse its sign."}, "notes": ["These values belong to the calculated collinear order, which may well not be the real one, and another order would have others.", "The finest k-mesh has 343 points, with 84 empty bands and a smearing of 0.1 eV.", "By its cubic symmetry the crystal has no anisotropy of second order.", "The remaining notes are on the crystal's structure and ground state.", "Without a U, r²SCAN can turn an insulating oxide or halide with moments into a metal.", "The magnetic orders were compared without spin–orbit coupling, which is strong on Rh, and can change which is lowest.", "r²SCAN can give a metal moments that are too large, or that the real one lacks, and can choose the wrong order."], "caution": "The crystal's structure or ground state is in some doubt; see the notes after the results.", "values": {"anisotropy_constant_MJ_per_m3": null}, "structure": {"cell": {"a": 8.162}, "sites": [["Ba", "8c", 0.25, 0.25, 0.25], ["Rh", "4a", 0, 0, 0], ["Hf", "4b", 0.5, 0.5, 0.5], ["O", "24e", 0.2462, 0, 0]], "relaxed_in": "r²SCAN", "starting_structure": "a calculated one from the Alexandria database"}, "ground_state": {"method": "r²SCAN", "program": "dft", "energy_above_hull_meV_per_atom": 12, "magnetic_order": "ferromagnetic"}, "notes_on_the_results": {"notes": ["None of the figures below is given as a value, since it is an oxide or a halide that comes out as a metal, which is often false and then spoils the anisotropy.", "Spin–orbit coupling is added to the collinear state by second variation. In r²SCAN the spin moments within atomic spheres are Rh 0.49, O 0.07 μB. The net spin moment gives μ₀M = 0.09 T.", "Orbital moments within atomic spheres, in second variation, with the spins along a, and positive where parallel to the atom's spin: Rh 0.084; O 0.006 μB.", "The remaining notes are on the crystal's structure and ground state.", "The Rh ions lie on a symmetry axis and, by a rough count from the net moment, may have their d level partly filled. Uniform strains that split it led to no clearly lower state, but no run started from a Jahn–Teller distortion that alternates from ion to ion. So r²SCAN could have missed a gap that needs such a distortion, or an order of the orbitals or charges."]}, "run_times": {"this_property": ["r²SCAN single point with force-theorem magnetic anisotropy (10 atoms, 7×7×7 k-mesh, spin-polarised): 26 s on 4 vCPUs (AMD EPYC)."]}}